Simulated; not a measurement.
{"material": "amorphous Sn₆₉Ga₂₅In₆ oxide", "family": "amorphous oxide semiconductors", "design": {"base": "Sn", "second": "Ga", "second_percent": 25, "third": "In", "third_percent": 6, "fourth": null, "fourth_percent": 0}, "nominal_atomic_percent": {"Ga": 8.79, "In": 2.11, "O": 64.85, "Sn": 24.25}, "method": "One cell of this glass, which learned potentials quenched from the melt and DFT then relaxed. One cell's values scatter about the glass's. Springs kept the hot anions from pairing. So fast a quench leaves more disorder than a real glass has, and the composition may really crystallise or unmix. VASP then calculated the cells in r²SCAN+rVV10 at one k-point, without spin. A cell counts as relaxed if no force is over 0.15 eV/Å. A learned potential proposes how the ions follow a strain or a field, and directions in which it slides are pinned. That can leave one cell's modulus a fifth too high. The moduli are Voigt's averages, an upper bound. Neighbours are counted within 1.32 times the cation's usual distance to its three nearest anions, and their means are over the cations. The mean bond length averages each kind of bond's median. The formation energy is from the elements' crystals and molecules, whose runs had their own cutoff and k-meshes, with no correction. The electrons' responses are plain r²SCAN's. ε∞ is from our DFT code, by perturbation theory on a 3×3×3 mesh, with the cells as VASP had relaxed them. The ions' part of κ is VASP's, with Born charges from a finite field at one k-point. The spectrum is VASP's, of independent electrons on a 3×3×3 mesh, with the empty bands raised by HSE06's shift. Tauc's line is fitted where α is 30,000 to 200,000 per cm, and no gap is given where it ends well below the cells' lowest transitions. The index is at 633 nm, from our DFT code's ε∞, with that spectrum's dispersion.", "check_against_measurements": {"summary": "Against measurements on dense films and bulk glasses of oxides and oxynitrides, this method's mean error, and its root-mean-square error in a change, were: density 1% low and 5% (45 cases); Young's modulus 18% low and 21% (29 cases); index 1% high and 3% (34 cases); dielectric constant κ 3% low and 37% (76 cases); Tauc gap 13% low and 23% (31 cases, and 1 with no value). Over amorphous materials of all sorts, they were 1% high and 2% for 50 bond lengths, and 1% high and 13% for 53 coordination numbers. No formation energy or thermal conductivity was compared. Those cases had ε∞ from VASP's finite field at one k-point, so the index and κ with our DFT code's ε∞ haven't been compared with measurements.", "properties": {"density": {"bar": "met", "least_change_taken_as_resolved": "12%"}, "Young's modulus": {"bar": "missed, with an error in a change of 21% (23% among films), against a bar of 11% and 64% for predicting no change", "least_change_taken_as_resolved": "26%"}, "refractive index": {"bar": "missed, with an error in a change of 4.1% among films, against a bar of 3.5% and 19% for predicting no change", "least_change_taken_as_resolved": "7%"}, "dielectric constant κ": {"bar": "missed, with an error in a change of 37% (45% among films), against a bar of 15% and 90% for predicting no change", "least_change_taken_as_resolved": "57%"}, "mean bond length": {"bar": "missed, with an error in a change of 2.7% among films, against a bar of 2% and 22% for predicting no change", "least_change_taken_as_resolved": "4%"}, "mean coordination number": {"bar": "missed, with an error in a change of 13% (15% among films), against a bar of 10% and 69% for predicting no change", "least_change_taken_as_resolved": "17%"}}}, "atoms_in_the_cell": {"Ga": 8, "In": 2, "O": 63, "Sn": 24}, "density_g_per_cm3": 6.429, "youngs_modulus_gpa": 144.669, "mean_coordination": 5.559, "mean_bond_length_angstrom": 2.044, "formation_energy_ev_per_atom": -1.808, "static_dielectric_constant": 12.884, "refractive_index": 2.111, "bulk_modulus_gpa": 120.669, "shear_modulus_gpa": 55.634, "electronic_dielectric_constant": 4.238, "hse06_gap_between_levels_at_gamma_ev": 2.292, "failures": [], "structure_from_the_learned_potential": {"cubic_cell_side_angstrom": 10.639, "positions_angstrom": {"Ga": [[3.192, 7.204, 9.282], [1.689, 3.583, 2.861], [4.934, 9.71, 5.677], [10.628, 7.748, 9.691], [6.622, 0.591, 3.473], [0.139, 3.44, 0.025], [6.429, 8.005, 8.89], [8.628, 5.607, 9.715]], "In": [[2.146, 2.329, 8.219], [5.137, 1.944, 6.134]], "O": [[0.09, 7.276, 2.529], [7.232, 2.585, 10.56], [5.305, 0.312, 10.072], [0.189, 2.484, 3.257], [10.17, 6.152, 8.763], [1.369, 4.323, 1.128], [6.48, 8.779, 5.725], [10.083, 2.316, 6.007], [2.66, 5.757, 8.229], [6.543, 2.034, 7.917], [7.113, 9.648, 8.298], [9.878, 8.936, 8.42], [2.625, 7.771, 2.356], [9.543, 5.076, 6.19], [7.694, 3.445, 5.649], [2.407, 8.646, 7.948], [4.823, 0.506, 4.39], [5.688, 1.716, 2.189], [5.263, 7.095, 3.005], [7.831, 6.962, 2.315], [9.922, 0.115, 4.21], [0.256, 4.903, 3.59], [9.373, 4.584, 0.528], [4.594, 3.294, 10.491], [8.446, 10.376, 10.617], [10.544, 1.598, 0.414], [8.901, 1.435, 8.669], [2.167, 1.19, 5.221], [9.105, 7.28, 0.097], [4.034, 6.168, 0.22], [3.811, 6.32, 5.59], [5.64, 4.992, 7.639], [8.022, 4.324, 8.456], [7.663, 7.075, 7.753], [9.569, 9.543, 2.089], [4.588, 3.75, 5.191], [2.823, 0.962, 9.793], [9.166, 10.584, 6.569], [0.623, 9.464, 10.505], [8.395, 4.248, 3.02], [6.922, 1.004, 5.346], [0.641, 3.585, 8.938], [6.417, 8.07, 0.141], [4.066, 2.899, 7.728], [4.741, 8.01, 8.345], [8.839, 8.027, 4.964], [5.8, 4.629, 2.283], [2.848, 2.158, 2.387], [6.801, 5.402, 10.368], [6.649, 5.96, 4.986], [0.849, 9.14, 5.454], [8.158, 1.545, 2.652], [4.464, 0.118, 7.109], [0.934, 0.663, 7.848], [1.845, 3.829, 6.568], [1.555, 7.014, 10.44], [3.706, 10.461, 1.777], [1.26, 10.238, 2.68], [6.935, 9.46, 2.857], [3.458, 9.038, 4.872], [0.966, 6.599, 6.098], [3.025, 4.976, 3.019], [3.481, 8.796, 10.355]], "Sn": [[2.187, 9.227, 1.129], [3.715, 4.723, 6.847], [6.082, 3.75, 9.217], [8.427, 8.802, 6.903], [4.149, 1.56, 0.741], [8.056, 8.756, 1.124], [9.627, 3.715, 4.622], [9.56, 5.734, 2.219], [0.619, 5.178, 7.426], [7.528, 5.225, 6.687], [3.815, 10.001, 8.826], [6.963, 7.759, 4.058], [7.104, 3.115, 1.86], [10.272, 0.135, 9.362], [10.075, 0.874, 2.325], [4.79, 5.354, 4.012], [5.791, 6.366, 1.154], [2.961, 0.442, 3.581], [10.404, 8.779, 3.81], [0.421, 0.486, 5.861], [2.39, 6.075, 1.412], [7.137, 0.744, 9.489], [2.39, 7.874, 6.079], [8.244, 1.769, 6.705]]}}, "structure_relaxed_by_dft": {"cubic_cell_side_angstrom": 10.625, "positions_angstrom": {"Ga": [[3.188, 7.18, 9.281], [1.679, 3.589, 2.876], [4.938, 9.686, 5.673], [10.622, 7.743, 9.67], [6.624, 0.593, 3.472], [0.122, 3.433, 0.023], [6.411, 7.985, 8.879], [8.607, 5.613, 9.688]], "In": [[2.137, 2.322, 8.199], [5.13, 1.939, 6.121]], "O": [[0.14, 7.233, 2.497], [7.218, 2.579, 10.545], [5.291, 0.317, 10.058], [0.18, 2.476, 3.259], [10.164, 6.138, 8.749], [1.321, 4.345, 1.148], [6.494, 8.757, 5.716], [10.075, 2.312, 6.008], [2.646, 5.744, 8.206], [6.526, 2.029, 7.91], [7.098, 9.632, 8.283], [9.868, 8.928, 8.401], [2.638, 7.804, 2.361], [9.522, 5.075, 6.174], [7.672, 3.431, 5.644], [2.383, 8.646, 7.952], [4.824, 0.511, 4.39], [5.682, 1.733, 2.194], [5.261, 7.1, 3.002], [7.85, 6.949, 2.32], [9.903, 0.099, 4.204], [0.26, 4.903, 3.618], [9.323, 4.567, 0.531], [4.574, 3.294, 10.458], [8.433, 10.358, 10.607], [10.532, 1.59, 0.419], [8.893, 1.442, 8.664], [2.17, 1.19, 5.228], [9.082, 7.276, 0.08], [3.991, 6.148, 0.238], [3.808, 6.313, 5.581], [5.624, 4.986, 7.623], [8.01, 4.305, 8.439], [7.661, 7.056, 7.751], [9.571, 9.503, 2.082], [4.585, 3.741, 5.173], [2.8, 0.959, 9.8], [9.154, 10.569, 6.568], [0.638, 9.459, 10.487], [8.381, 4.241, 3.034], [6.929, 0.989, 5.341], [0.636, 3.576, 8.92], [6.389, 8.068, 0.152], [4.056, 2.887, 7.713], [4.724, 7.973, 8.315], [8.85, 8.004, 4.946], [5.799, 4.629, 2.277], [2.846, 2.168, 2.391], [6.768, 5.416, 10.331], [6.644, 5.949, 4.972], [0.869, 9.126, 5.434], [8.156, 1.538, 2.636], [4.467, 0.113, 7.106], [0.94, 0.653, 7.835], [1.838, 3.822, 6.534], [1.549, 6.999, 10.421], [3.73, 10.455, 1.785], [1.266, 10.248, 2.673], [6.931, 9.447, 2.849], [3.459, 9.018, 4.86], [0.95, 6.605, 6.085], [3.018, 4.989, 3.019], [3.502, 8.782, 10.348]], "Sn": [[2.206, 9.252, 1.121], [3.706, 4.71, 6.831], [6.072, 3.746, 9.2], [8.418, 8.785, 6.891], [4.146, 1.571, 0.746], [8.042, 8.738, 1.12], [9.611, 3.701, 4.624], [9.56, 5.707, 2.216], [0.613, 5.169, 7.402], [7.51, 5.215, 6.676], [3.798, 9.994, 8.817], [6.97, 7.743, 4.045], [7.107, 3.115, 1.852], [10.263, 0.139, 9.349], [10.064, 0.861, 2.327], [4.786, 5.352, 4.005], [5.752, 6.363, 1.145], [2.966, 0.453, 3.582], [10.419, 8.747, 3.791], [0.417, 0.478, 5.849], [2.337, 6.104, 1.443], [7.127, 0.74, 9.478], [2.395, 7.862, 6.083], [8.235, 1.765, 6.706]]}}, "run_times": ["r²SCAN response to a field in our DFT code, 4 runs (97 to 102 atoms): 28 to 37 s each on one H100."]}